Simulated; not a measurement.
{"formula": "C6H6ClN5", "space_group": "P2_1", "property": "refractive index and optical absorption", "method": {"name": "r²SCAN+rVV10 by independent particles, moved to HSE06's gap, without excitons, local fields, phonons or spin–orbit coupling", "program": "dft", "known_error": "In our tests on three crystals of molecules or rare-gas atoms the refractive index was 6 to 9% too high, partly because their relaxed cells are denser than the measured ones."}, "notes": ["Local fields, which are strong in a molecule or a molecular ion, would lower the index most along its bonds, and can halve the birefringence.", "The onsets rest on HSE06's gap, which is too narrow in such crystals, and leave out excitons, which lower a real edge and so take back much of that error, or reverse it. In our two tests, that gap lay 0.3 and 0.4 eV above the measured edge of absorption.", "Coordinates of k are in the reciprocal axes of the conventional cell.", "The remaining notes are on the crystal's structure and ground state.", "In a crystal of molecules, the gap in r²SCAN+rVV10 was typically 35 to 45% narrower than by G₀W₀ in our tests."], "values": {"refractive_index_at_long_wavelengths": 1.8, "electronic_permittivity": 3.23, "refractive_index_at_589_nm": 1.85, "refractive_index_at_589_nm_by_polarisation": {"at 44° from a": 1.62, "at 44° from c": 1.92, "along b": 1.99}, "birefringence_at_long_wavelengths": 0.32, "birefringence_at_589_nm": 0.361, "abbe_number": 20, "onset_of_direct_absorption_at_1_per_μm_eV": 3.95, "onset_above_band_gap_eV": 0.02, "onset_of_direct_absorption_at_10_per_μm_eV": 4.05, "direct_absorption_at_589_nm_per_μm": 0, "efficiency_of_an_ideal_solar_cell_0.5_μm_thick_by_direct_absorption_percent": 0.0}, "structure": {"cell": {"a": 4.749, "b": 7.603, "c": 10.567, "beta": 90.74}, "sites": [["C", "2a", -0.0027, 0, 0.1811], ["C", "2a", 0.0682, 0.1639, 0.136], ["C", "2a", 0.0895, 0.7596, 0.3365], ["C", "2a", 0.1462, 0.9326, 0.2852], ["C", "2a", 0.3587, 0.0333, 0.3421], ["C", "2a", 0.4183, 0.1968, 0.2939], ["H", "2a", 0.0374, 0.723, 0.9448], ["H", "2a", 0.1703, 0.4277, 0.8663], ["H", "2a", 0.2676, 0.1545, 0.773], ["H", "2a", 0.3288, 0.3793, 0.1553], ["H", "2a", 0.4219, 0.7831, 0.6664], ["H", "2a", 0.4755, 0.9845, 0.4233], ["N", "2a", 0.0908, 0.0013, 0.6337], ["N", "2a", 0.1147, 0.1489, 0.7005], ["N", "2a", 0.1232, 0.5226, 0.4429], ["N", "2a", 0.2394, 0.6814, 0.4273], ["N", "2a", 0.274, 0.2564, 0.1927], ["Cl", "2a", 0.4534, 0.615, 0.0886]], "relaxed_in": "r²SCAN+rVV10", "starting_structure": "a measured one from the Crystallography Open Database"}, "ground_state": {"method": "r²SCAN+rVV10", "program": "dft", "energy_above_hull_meV_per_atom": 275, "magnetic_order": "none"}, "notes_on_the_results": {"notes": ["Every transition is moved up by 0.88 eV, which makes the least direct gap 3.94 eV, as in HSE06. That is also its band gap, to within 0.02 eV.", "The transition across r²SCAN+rVV10's least direct gap, at the zone-boundary point k = (0.5, 0, −0.5), is forbidden or nearly so: its Kane energy 2|p|²/m is under 0.01 eV. The first transition at that point whose mean Kane energy is 1 eV or more lies 0.96 eV higher.", "The polarisations' onsets lie close together: their spread, from where one reaches 1 per μm to where all do, is 0.03 eV.", "Up to 11 eV, the mean ε₂, smoothed by 0.1 eV, has peaks of 5.7 at 4.9 eV, 2.7 at 6.6 eV, 3.2 at 8.1 eV and 1.8 at 9.2 eV."]}, "run_times": {"this_property": ["HSE06 single point with band energies (36 atoms, 16 k-points, bands at 5 k-points): 28 s on 16 vCPUs (AMD EPYC).", "r²SCAN+rVV10 single point with independent-particle optics (36 atoms, 48 k-points, 24-point k-mesh for the optics, 153 bands, k·p interpolation between the k-points): 24 s on 16 vCPUs (AMD EPYC).", "r²SCAN+rVV10 single point with independent-particle optics (36 atoms, 48 k-points, 1 k-point for the optics, 52 empty bands): 23 s on 16 vCPUs (AMD EPYC).", "Together these used 20 vCPU-minutes."]}}